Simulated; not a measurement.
{"formula": "RuMo2Se4", "space_group": "P-1", "property": "point defect", "of": {"defect": "I on Se's site", "site": ["Se", "2i", 0.2769, 0.7873, 0.7835]}, "method": {"name": "HSE06 supercell at one k-point, with the atoms held where r²SCAN left them after a search in PBEsol, and corrected for its size", "program": "VASP 6.6.1, with our DFT code for the band gap and the permittivities, and pydefect 0.10.1 for the correction"}, "notes": ["Only the nearest neighbours are listed, so longer bonds may be left out.", "A shallow level's depth isn't the hybrid's own, since the model takes its mass and permittivity from the study in r²SCAN."], "caution": "Some of these results are doubtful; see the notes after them.", "values": {"host_band_gap_eV": 0.91, "stable_charges": [1, 0], "transition_levels": [{"charges": "+1/0", "above_valence_band_eV": 0.88, "below_conduction_band_eV": 0.03, "kind": "shallow donor"}]}, "structure": {"cell": {"a": 6.705, "b": 6.709, "c": 6.814, "alpha": 92.14, "beta": 94.38, "gamma": 94.02}, "sites": [["Ru", "2i", 0.0504, 0.4108, 0.238], ["Mo", "2i", 0.0845, 0.7625, 0.448], ["Mo", "2i", 0.2633, 0.4589, 0.5906], ["Se", "2i", 0.1222, 0.285, 0.8825], ["Se", "2i", 0.2304, 0.1311, 0.3809], ["Se", "2i", 0.2769, 0.7873, 0.7835], ["Se", "2i", 0.3705, 0.6265, 0.2716]], "relaxed_in": "r²SCAN", "starting_structure": "a calculated one from the Materials Project"}, "ground_state": {"method": "r²SCAN", "program": "our DFT code", "energy_above_hull_meV_per_atom": 0, "magnetic_order": "none"}, "notes_on_the_results": {"notes": ["Charges from +1 to −1 were calculated, in a supercell of 56 atoms whose images lie 10.9 Å apart. There, at one mean-value k-point, away from Γ, VASP relaxed twelve defect structures with PBEsol, and then, with r²SCAN, the best at each charge that the defect held. A relaxation stops, often at its first step in the second functional, once it is predicted to gain under 4 meV more in the first or 8 meV in the second, and that gain is counted. One that runs out of steps may have up to 50 meV left. The size correction (after Kumagai and Oba) uses a static permittivity of 13.6 to 18.0 by axis. Of three sites it is on the one that is lowest at a charge of +1, by 0.25 and 0.36 eV in PBEsol. Its other charges were started only there, and on another site its levels may differ. Of the four sites that Se has, only three were calculated.", "VASP then ran HSE06 on two of the defect's structures and on the perfect cell, with the atoms held. Those are the states that were stable in r²SCAN or might become so, and the hybrid hasn't tested any other charge. The valence-band top is the perfect cell's highest level, moved by r²SCAN's step from its k-point to the true top, and the gap of 0.9 eV is HSE06's by our DFT code.", "As the Fermi level rises through the gap, the defect's charge goes from +1 to 0. (+1/0) is shallow: no deeper state of its electron was found, and a hydrogen-like model with a calculated band mass of 0.61 free-electron masses binds it by roughly 0.034 eV. No negative state was found to be stable in the gap.", "Counting from the valence-band top, the study from r²SCAN's energies, in the same gap, has (+1/0) shallow, about 0.034 eV from the conduction-band bottom by a hydrogen-like model.", "At a charge of +1, it has 1 Ru at 2.68 Å and 2 Mo at 2.74 to 2.77 Å, where Se had 1 Ru at 2.48 Å and 2 Mo at 2.52 Å, and lies 0.3 Å off the site.", "This method can miss carriers that trap themselves on low-spin Co in its oxides, so it may miss one on Ru here, and a shallow level may in truth be deep. At a charge of −1 the extra electrons spread widely from each of the search's usual starting structures that settled in PBEsol, whose conduction band lies too low. So four distorted starting structures were relaxed again at a k-point where that band lies 0.21 eV higher. None gave a settled structure with those electrons localised in the gap. A DX centre isn't ruled out.", "The remaining notes are on the crystal's structure and ground state.", "At its size, the gap in r²SCAN is typically 20 to 40% too narrow, by our tests, and can be under half the real one."], "on_the_method": {"known_error": "Twenty donors' levels were 0.13 eV from measured ones on average, but the eight deeper than 0.1 eV were 0.3 off and the worst 1.2."}}, "run_times": {"this_property": ["Our DFT code, r²SCAN single point (14 atoms, 36 k-points): 13 s on 4 vCPUs (AMD EPYC).", "Our DFT code, HSE06 single point with band energies (14 atoms, 48 k-points, bands at 1 k-point): 6.0 min on 16 vCPUs (AMD EPYC).", "Our DFT code, HSE06 single point (14 atoms, 48 k-points): 3.4 min on 16 vCPUs (Intel Xeon).", "Our DFT code, r²SCAN single point with band energies (14 atoms, 72 k-points, bands at 4 k-points): 12 s on 16 vCPUs (Intel Xeon).", "Our DFT code, r²SCAN DFPT Γ-point phonons, permittivity and Born charges with their ground state (14 atoms, 128 k-points, further k-points of its own for the field's response): 6.6 min on 16 vCPUs (AMD EPYC).", "pydefect, finite-size charge corrections, 12 runs: 2 to 3 s each on 4 vCPUs (AMD EPYC), summing to 34 s.", "Its runs, timed or not, include those on the perfect crystal, and the semilocal search for the defect's structures."]}}